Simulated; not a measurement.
{"what": "the O 1s XPS line at a defect", "defect": "La in place of Zr", "place": "2.7 Å from the electrode's outer plane at interface 1", "stack": "orthorhombic Hf₀.₅Zr₀.₅O₂ between W(001) electrodes with 6.0 more O per nm²", "series": ["XPS lines: Impurities in place of the oxide's cation at interface 1, in a stack of orthorhombic Hf₀.₅Zr₀.₅O₂ between W(001) electrodes with 6.0 more O per nm², by the element", "XPS lines: La in place of the oxide's cation at the interface, for orthorhombic Hf₀.₅Zr₀.₅O₂ between electrodes, by the electrode"], "model": "The clean cell has 274 atoms and an area of 133 Å², with sides of 11.4 and 11.7 Å. It repeats the electrode and the oxide with no vacuum, so it's a shorted capacitor with two interfaces, whose outer planes of metal are 18.6 Å apart. The electrode is 6 atomic planes of bcc W(001). It's strained by +3.0% and −1.2% in the plane, to fit the oxide, which has r²SCAN's lattice. The oxide has 8 O atoms beyond its formula for each interface. Its interior is polarised across the layers, from interface 2 towards interface 1, and its planes of Hf and Zr alternate. From interface 1 to 2, its planes of 10 cations have 18, 20, 20, 20, 20, 20 and 18 O atoms before, between and after them. The learned potential PET-MAD annealed its faces from 2200 K, with springs that kept the electrode whole and the layers from mixing. r²SCAN took the lowest of 3 such stacks, tried 14 local disturbances on it (none of the last round lowered it by over 0.06 eV), and relaxed its atoms and period. It is one model, and a real interface has many structures. ", "method": "XPS binding energies by ΔSCF in VASP 6.6.1, with plane waves to 420 eV and PAW potentials, in the meta-GGA r²SCAN, the meta-GGA LAK and the GGA PBEsol, each self-consistent. A binding energy is the total energy with one core electron taken from one atom, less the ground state's, with the atoms held. The valence electrons relax about the hole. The hole is spherical and has no spin, and the other core electrons are frozen, so there are no multiplets, spin–orbit splittings, satellites or widths. The structures were relaxed beforehand in our DFT code's r²SCAN. The runs have the one k-point (¼, ¼, 0), 0.2 eV of Gaussian smearing and no spin. The electron goes to the Fermi level, so the cell stays neutral. The hole's periodic images are removed by this study's own model of a Gaussian charge between grounded plates, with the oxide's calculated optical permittivity. The metal's electrons screen the hole, partly on its own atom, whose gain is counted in the bands within about 1 eV of the Fermi level. Holes are made only in the metal and within about 5.5 Å of it, since in so small a cell a further one and its images can pull the oxide's conduction band down to the Fermi level. The defect has the lowest form that a search found near its site, from starts that were built by rule or proposed by learned potentials. It's named as it was built, and its bonds show what it became. Only a few of the added and near atoms have a hole. Most near ones were picked for a bond to an added atom or for the largest change of their potential in our DFT code, so they aren't typical. The Fermi level sets its charge. Its own images are removed by that model too, with the static permittivity and a charge that is fitted to the far atoms' levels. The PAW files are Hf_sv_GW, La, O, W_sv_GW and Zr_sv. Where mixing didn't settle, a run went on by direct minimisation, and any error from FEXCP is that first try's.", "known_errors": "Against measurements, this study's HSE06 values (r²SCAN's at metals) were off on average by 0.32 eV (28.4%) in 55 shifts of atoms at interfaces or defects (with the right sign in 50 of the 51 of 0.3 eV or more), 0.33 eV (12.1%) in 16 shifts between layers (with the right sign in 16 of the 16 of 0.3 eV or more) and 0.42 eV (42% of a typical shift of 1 eV) in 38 lines counted from another element's or from a metal's Fermi level. Our marks are 25% with nine right signs in ten for each of the first two groups, and 0.5 eV for the third. By those, the first misses. Without GeO₂'s values, whose miss led us to change Ge's PAW file, the first group was 0.29 eV (26.6%) off, and the first misses. 49 more measured values have no calculated one. A measured peak's assignment to a bonding is itself often inferred, and some were measured on another shell, as Ga's and Ge's 3d. Of the shifts in the first two groups, O's 12 were 0.50 eV (32.1%) off. As a test of the frozen core, HSE06's shifts between gas molecules were set against all-electron ΔSCF in PySCF: O 1s was, on average over 15 shifts, 0.02 eV (1%) off. The oxide's binding energies include this model's interface dipole, and are probably too high: against 18 measurements, such stacks' barriers for electrons in our DFT code's HSE06 were 0.8 eV off on average (25%) with oxidised interfaces and 1.3 eV (42%) with stoichiometric ones, mostly too low. In r²SCAN, in two stacks on Ru, a 4 × 4 mesh of k-points lowered the metal's line by 0.12 to 0.13 eV, which can be most of a metal atom's shift, and six of the oxide's by up to 0.06 eV (6% of a shift of 1 eV). In four stacks, twice the area moved eight of the oxide's lines by −0.07 to +0.12 eV. It raised most those whose hole draws part of an electron into the oxide, as happens where the barrier is low. ", "notes": ["With the defect, 6 bonds beyond the defect's own atoms have formed or broken, so the changes include a rearrangement of the stack.", "No hole was made on La, as in tests that pulled its empty 4f shell under the filled levels, and didn't converge."], "conventions": "A shift is positive where the binding energy is higher, and counts from a layer's mean line in the clean stack: O 1s from that of the orthorhombic Hf₀.₅Zr₀.₅O₂. A mean line is that of the layer's regular inner atoms, with their mean initial state and the mean screening of up to three of them. In the oxide they are those 3 to 5.5 Å from the metal, which screens them more than it would a thick film, and so unevenly that this zero is uncertain by a few tenths of an eV. A shift's initial-state part is that of the core's Kohn–Sham level in the ground state, and its final-state part is the rest, which comes from how the hole is screened. Each binding energy is calculated as a difference from the same line in a gas, and put on an absolute scale by the measured O 1s at 539.9 eV in H₂O (as given in Huang, J. Chem. Theory Comput., 20, 7990, 2024). A shift uses no measured value. Bader charges are our DFT code's, in r²SCAN, without the hole. Atoms keep their numbers in the clean stack. A depth counts from the plane that divides two layers, which an interface's own atoms can lie on either side of. Added atoms follow the last. A change is an atom's binding energy with the defect, less its own in the clean stack. Places in Å count from the defect's centre, with z across the layers.", "mean_lines_of_the_clean_stack": [{"line": "O 1s", "layer": "orthorhombic Hf₀.₅Zr₀.₅O₂", "inner_atoms": 40, "of_which_a_hole_counts_in_the_mean": 3, "shift_eV": "the zero", "O 1s binding energy from the Fermi level, eV": {"r²SCAN": 530.7, "LAK": 530.65, "PBEsol": 530.83}, "standard_deviation_of_their_initial_state_shifts_in_PBEsol_eV": 0.27, "part of the line that is screening by the other layers, in the continuum model, eV": -0.27}], "the_same_atoms_in_the_clean_stack": [{"atom": "O81", "place": "1.9 Å into the orthorhombic Hf₀.₅Zr₀.₅O₂ from the electrode's outer plane at interface 1", "bonds_angstrom": {"Zr93": 2.048, "Zr92": 2.096, "W66": 2.099}, "bond_angles_degrees": [94, 130, 135], "bader_charge": -1.29, "O 1s shift, eV": {"r²SCAN": -0.48, "LAK": -0.5, "PBEsol": -0.42}, "parts_of_PBEsol's_shift_eV": {"initial_state": 0.06, "final_state": -0.48}, "O 1s binding energy from the Fermi level, eV": {"r²SCAN": 530.22, "LAK": 530.15, "PBEsol": 530.41}, "its_gain_of_electrons_with_the_hole_in_r²SCAN": -0.01}, {"atom": "O88", "place": "1.5 Å outside the electrode's outer plane at interface 1", "bonds_angstrom": {"W70": 2.037, "W78": 2.084, "Zr93": 2.156, "Zr98": 2.195}, "bader_charge": -1.27, "O 1s shift, eV": {"r²SCAN": 0.28, "LAK": 0.2, "PBEsol": 0.39}, "parts_of_PBEsol's_shift_eV": {"initial_state": 0.92, "final_state": -0.53}, "O 1s binding energy from the Fermi level, eV": {"r²SCAN": 530.98, "LAK": 530.85, "PBEsol": 531.23}}], "with_the_defect": [{"place": "2.7 Å into the orthorhombic Hf₀.₅Zr₀.₅O₂ from the electrode's outer plane at interface 1", "new_bonds_angstrom": {"W69–O79": 2.35, "W69–O264": 2.48, "W72–O262": 2.31, "W75–O81": 2.17, "W76–O260": 2.67, "O81–La275": 2.53, "O84–La275": 2.45, "O88–La275": 2.49, "O101–La275": 2.3, "O107–La275": 2.54, "O112–La275": 2.72, "O113–La275": 2.45, "O266–La275": 2.61}, "broken_bonds_angstrom": {"Zr92–O264": 3.44}, "atoms_with_a_hole": [{"atom": "O81", "which": "bonded to the added La", "place": "1.5 Å outside the electrode's outer plane at interface 1", "bonds_angstrom": {"Zr92": 2.118, "W66": 2.153, "W75": 2.166, "La275": 2.534}, "bader_charge": -1.31, "O 1s shift, eV": {"r²SCAN": -0.03, "LAK": -0.06, "PBEsol": 0.04}, "parts_of_PBEsol's_shift_eV": {"initial_state": 0.67, "final_state": -0.63}, "O 1s binding energy from the Fermi level, eV": {"r²SCAN": 530.67, "LAK": 530.59, "PBEsol": 530.87}, "change_eV": {"r²SCAN": 0.45, "LAK": 0.44, "PBEsol": 0.46}, "parts_of_PBEsol's_change_eV": {"initial_state": 0.61, "final_state": -0.15}}, {"atom": "O88", "which": "bonded to the added La", "place": "1.4 Å outside the electrode's outer plane at interface 1", "bonds_angstrom": {"W70": 2.016, "W78": 2.122, "Zr98": 2.174, "La275": 2.486}, "bader_charge": -1.27, "O 1s shift, eV": {"r²SCAN": -0.17, "LAK": -0.23, "PBEsol": -0.04}, "parts_of_PBEsol's_shift_eV": {"initial_state": 0.55, "final_state": -0.59}, "O 1s binding energy from the Fermi level, eV": {"r²SCAN": 530.54, "LAK": 530.42, "PBEsol": 530.79}, "change_eV": {"r²SCAN": -0.45, "LAK": -0.43, "PBEsol": -0.44}, "parts_of_PBEsol's_change_eV": {"initial_state": -0.36, "final_state": -0.08}}], "near_atoms_angstrom": {"La275": [0.0, 0.0, 0.0], "O101": [0.48, -1.62, 1.56], "O84": [-0.23, 2.13, -1.17], "O113": [-0.56, 1.7, 1.68], "O88": [2.1, 0.51, -1.23], "O81": [-2.08, -0.82, -1.2], "O107": [1.94, 0.74, 1.47], "O266": [0.2, -2.35, -1.12], "O112": [-2.04, -0.59, 1.71], "W66": [-0.75, -1.57, -2.71], "W70": [1.04, 1.3, -2.76], "Zr94": [-0.84, 3.48, 0.38], "Zr96": [1.13, -3.4, 0.51], "Hf127": [2.13, -1.05, 2.76], "Zr92": [-3.63, -0.67, 0.25], "Hf123": [-1.21, -2.28, 2.72], "O86": [2.71, -2.55, -0.54]}, "PBEsol's initial-state changes of the near atoms' lines, with no hole, eV": {"O101 1s": 0.04, "O84 1s": 0.12, "O113 1s": -0.03, "O88 1s": -0.36, "O81 1s": 0.61, "O107 1s": -0.06, "O266 1s": -0.21, "O112 1s": 0.42, "W66 4f": -0.04, "W70 4f": -0.08, "Zr94 3d": 0.32, "Zr96 3d": 0.14, "Hf127 4f": -0.04, "Zr92 3d": -0.01, "Hf123 4f": 0.32, "O86 1s": -0.01}}], "agreement_of_the_functionals_on_the_changes": {"margin": 0.1, "all methods": {"on_each_atom's_sign": {"agree": 2, "disagree": 0}, "on_each_pair's_order": {"agree": 1, "disagree": 0}}, "LAK against r²SCAN": {"on_each_atom's_sign": {"agree": 2, "disagree": 0}, "on_each_pair's_order": {"agree": 1, "disagree": 0}, "mean_difference": 0.005, "mean_absolute_difference_as_percent_of_the_mean_size": 3.3, "mean_absolute_difference_in_changes_between_atoms_as_percent_of_their_mean_size": 3.3}, "PBEsol against r²SCAN": {"on_each_atom's_sign": {"agree": 2, "disagree": 0}, "on_each_pair's_order": {"agree": 1, "disagree": 0}, "mean_difference": 0.01, "mean_absolute_difference_as_percent_of_the_mean_size": 2.2, "mean_absolute_difference_in_changes_between_atoms_as_percent_of_their_mean_size": 0.0}}, "median minutes for one hole on 32 CPUs, with each functional starting from the last one's orbitals": {"PBEsol": 19.2, "r²SCAN": 15.3, "LAK": 16.6}, "run_times": ["single points of the ground state in VASP, in PBEsol, then r²SCAN, then LAK, 2 runs (274 atoms): 2,642 to 3,978 s each on 32 vCPUs (AMD EPYC).", "single points with a core hole in VASP, in PBEsol, then r²SCAN, then LAK, 7 runs (274 atoms): 1,632 to 4,097 s each on 32 vCPUs (AMD EPYC, Intel Xeon)."]}